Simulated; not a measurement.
{"formula": "KMo3O9", "space_group": "C2/m", "property": "an insulator's quasiparticle gap, as photoemission measures it", "method": {"name": "G₀W₀, starting from the crystal as relaxed in r²SCAN", "program": "dft", "settings": {"start": "HSE06"}, "as_run": ["G₀W₀ from HSE06, by the DFT code, on the structure that r²SCAN relaxed in the DFT code, with the screening's full dependence on frequency and without spin–orbit coupling or phonons."], "by_quantity": ["band gap, least direct gap: G₀W₀ from HSE06"], "in_general": "One step of many-body perturbation theory corrects a starting functional's band edges for screened exchange and correlation. Excitons, phonons and spin–orbit coupling, which usually lower absorption edges, are left out. Started from r²SCAN it averaged 0.1 eV above 24 simple solids' measured gaps, and started from HSE06 0.3, scattering by 0.2. From r²SCAN, shallow filled d levels left gaps too narrow, by 1.4 eV in CuCl and 0.5 in ZnO, probably partly because our basis is incomplete. The DFT code calculates the quasiparticle levels. Our own scripts extrapolate them in plane waves and k-points, interpolate the corrections onto the crystal's denser bands, and for heavy atoms may estimate spin–orbit coupling from its effect in r²SCAN."}, "notes": ["G₀W₀ from HSE06, by the DFT code, on the structure that r²SCAN relaxed in the DFT code, with the screening's full dependence on frequency and without spin–orbit coupling or phonons."], "caution": "Some of these results are doubtful; see the notes after them.", "structure": {"cell": {"a": 14.605, "b": 7.658, "c": 6.397, "beta": 92.57}, "sites": [["K", "4i", 0.1896, 0, 0.8379], ["Mo", "4i", 0.3765, 0, 0.3617], ["Mo", "8j", 0.0602, 0.2402, 0.2663], ["O", "4g", 0, 0.2408, 0], ["O", "4i", 0.0384, 0, 0.2955], ["O", "4i", 0.2755, 0, 0.4841], ["O", "4i", 0.3481, 0, 0.1012], ["O", "4i", 0.461, 0, 0.6951], ["O", "8j", 0.0829, 0.2632, 0.5865], ["O", "8j", 0.17, 0.2373, 0.1988]], "relaxed_in": "r²SCAN", "starting_structure": "a measured one from the Crystallography Open Database"}, "values": {"band_gap_by_G₀W₀_from_HSE06_in_eV": 1.55, "least_direct_gap_by_G₀W₀_from_HSE06_in_eV": 1.62, "excess_of_the_least_direct_gap_over_the_band_gap_by_G₀W₀_from_HSE06_in_eV": 0.07}, "notes_on_the_results": {"notes": ["Band gap by G₀W₀: 1.55 eV, indirect, from the zone-boundary point k = (0.5, 0.5, 0) to the zone-boundary point k = (0.5, 0.5, −0.5). The least direct gap is 1.62 eV, at the zone-boundary point k = (0.5, 0.5, 0). Here k is in the reciprocal axes of the conventional cell.", "In HSE06, G₀W₀'s two edge states lie 1.06 eV apart. With bare exact exchange in place of HSE06's exchange and correlation they would lie 4.4 eV apart, so screening takes back 2.9 eV. The quasiparticles' weights Z are 0.75 at the top and 0.72 at the bottom.", "Convergence: 18 k-points, with the screening and the empty bands cut off at 100 eV, give an unconverged 1.62 eV. Extrapolating the mesh, from 9 and 18 points, changes that by 0.00 eV. Extrapolating the basis, by runs with harder PAW files and cutoffs of up to 260 eV on a coarser mesh, from r²SCAN, and by a remainder that is fitted to higher cutoffs in small cells, changes it by −0.07 eV. An edge lies between the mesh's points, where the correction is interpolated. The numerical error is about ±0.08 eV, mostly from carrying the basis's effect from the coarser mesh to the edge states.", "Spin–orbit coupling changes r²SCAN's gap by under 0.02 eV."], "on_the_method": {"caveats": ["An edge lies between the mesh's points, where the correction is interpolated. The numerical error is about ±0.08 eV, mostly from carrying the basis's effect from the coarser mesh to the edge states."], "uncertainty_of_the_calculation": {"band gap": "0.08 eV"}}}, "run_times": {"this_calculation": ["G₀W₀@HSE06 quasiparticle energies with their ground state, 2 runs (26 atoms, 916 bands, 100 eV screening cutoff): 34 s (9 k-points) and 51 s (18 k-points) on 16 vCPUs (AMD EPYC).", "G₀W₀@r²SCAN quasiparticle energies with their ground state, 3 runs (26 atoms, 2 k-points): from 14 s (916 bands, 100 eV screening cutoff) to 50 s (1,825 bands, 165 eV screening cutoff) on 4 vCPUs (AMD EPYC), summing to 92 s.", "G₀W₀@r²SCAN quasiparticle energies with their ground state (26 atoms, 2 k-points, 3,507 bands, 260 eV screening cutoff): 87 s on 16 vCPUs (AMD EPYC).", "r²SCAN single point with band energies, 2 runs (26 atoms, 70 k-points): 6 s (bands at 1 k-point) and 11 s (bands at 8 k-points) on 16 vCPUs (AMD EPYC).", "r²SCAN+SOC single point with band energies (26 atoms, 48 k-points, with a search for the band edges over many further k-points): 85 s on 16 vCPUs (Intel Xeon).", "Together these used 79 vCPU-minutes."]}}